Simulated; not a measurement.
{"formula": "Sr2IrNbO6", "space_group": "C2/m", "property": "relaxed structure and formation energy", "method": {"name": "r²SCAN", "program": "dft", "known_error": "On oxides and halides in our tests, it missed measured formation enthalpies by 0.07 eV per atom and volumes by 1% on average. Its competing phases and elements may have used any of our builds. Put on one zero, their energies agreed within 0.13 meV per atom in nine of ten, but about one magnetic run in fifty ended in another state."}, "notes": ["The values with spin–orbit coupling rest on a further run, with no atom moved. All the others leave it out.", "The hull is built from a list of measured and predicted phases of these elements, in the same method. Most of those were relaxed by a learned potential and then loosely by DFT, which in a few left the potential's cell as it was.", "In our tests the cohesive energies of 22 transition metals missed by 0.4 eV per atom on average, and a compound carries its elements' errors in proportion.", "A label such as O1 counts that element's sites, in the structure's order.", "The formation energy is relative to fcc Sr (ferromagnetic in r²SCAN, unlike the real metal; the moments lower that metal by about 8 meV per Sr atom), fcc Ir, bcc Nb and O₂ molecules.", "Our list of phases has no other structure of this formula, so none was compared.", "In our tests on compounds of Rh, Ir, Pd, Pt or Au with oxygen or a halogen, the gap in r²SCAN was typically 30 to 50% narrower than HSE06's, which may itself be too wide.", "With spin–orbit coupling a gap in r²SCAN is usually too narrow, so it needn't be nearer the real one than the gap without."], "caution": "Some of these results are doubtful; see the notes after them.", "structure": {"cell": {"a": 9.752, "b": 5.603, "c": 5.676, "beta": 125.58}, "sites": [["Sr", "4i", 0.2512, 0, 0.7482], ["Ir", "2a", 0, 0, 0], ["Nb", "2d", 0, 0.5, 0.5], ["O", "4i", 0.2538, 0, 0.1992], ["O", "8j", 0.0286, 0.2524, 0.2833]], "relaxed_in": "r²SCAN", "before_relaxation": {"source": "a calculated one, made by putting other elements into a structure from the Materials Project or the Crystallography Open Database and relaxing it with the learned potential PET-OMat", "space_group": "C2/m", "cell": {"a": 9.841, "b": 5.679, "c": 5.726, "beta": 125.5}, "sites": [["Sr", "4i", 0.251, 0, 0.7464], ["Ir", "2a", 0, 0, 0], ["Nb", "2d", 0, 0.5, 0.5], ["O", "4i", 0.2528, 0, 0.1922], ["O", "8j", 0.0324, 0.2515, 0.2858]]}}, "values": {"formation_energy_eV_per_atom": -2.617, "energy_above_hull_meV_per_atom": 4, "cohesive_energy_eV_per_atom": 6.04, "band_gap_eV": 1.59, "gap_is_direct": false, "least_direct_gap_eV": 1.61, "density_g_per_cm3": 7.32, "volume_Å3_per_atom": 12.61, "magnetic_order": "none", "formation_energy_with_spin_orbit_eV_per_atom": -2.625, "band_gap_with_spin_orbit_eV": 1.45, "least_direct_gap_with_spin_orbit_eV": 1.5, "dimensions_of_bonding": 3, "is_polar": false, "nearest_neighbours_Å": {"Nb–O": 1.98, "Ir–O": 2.04, "Sr–O": 2.55}, "neighbours": {"Sr": "12 O at 2.55 to 3.13 Å [SrO₁₂ cuboctahedron]", "Ir": "6 O at 2.04 Å [IrO₆ octahedron]", "Nb": "6 O at 1.98 Å [NbO₆ octahedron]", "O1": "1 Nb at 1.98 Å, 1 Ir at 2.04 Å (Nb–O–Ir 162°) and 4 Sr (1 at 2.55, 2 at 2.82 and 1 at 3.13 Å)", "O2": "1 Nb at 1.98 Å, 1 Ir at 2.04 Å (Nb–O–Ir 167°) and 4 Sr (2 at 2.65, 1 at 2.98 and 1 at 2.99 Å)"}, "shortest_distances_of_other_pairs_Å": {"Sr–Ir": 3.43, "Sr–Nb": 3.44, "Sr–Sr": 3.95, "Ir–Nb": 3.97}, "lowest_mixture_of_other_formulas": [{"formula": "Sr5Nb4O15", "space_group": "P-3c1", "share_of_atoms": 0.6, "formation_energy_eV_per_atom": -3.215, "structure_is_from": "the Materials Project"}, {"formula": "SrIrO3", "space_group": "Cmcm", "share_of_atoms": 0.375, "formation_energy_eV_per_atom": -1.845, "structure_is_by_analogy": true}, {"formula": "Ir", "share_of_atoms": 0.025}], "energy_above_that_mixture_meV_per_atom": 4}, "notes_on_the_results": {"notes": ["A learned potential took the relaxation's first steps, and DFT finished it. Its relaxation looked for no distortion of lower symmetry, except any that an order of spins or orbitals brings. A separate calculation of its harmonic phonons, in the same method, gave an imaginary mode. That may mean that the crystal would distort at 0 K. These values are for the structure as given.", "Through its 12 O, Sr shares faces with 6 Sr, 4 Ir and 4 Nb, and corners with 12 Sr. Through its 6 O, Ir shares faces with 8 Sr, and corners with 6 Nb. Through its 6 O, Nb shares faces with 8 Sr, and corners with 6 Ir.", "No moments survive from a start with parallel spins.", "The band gap is indirect, from the zone-boundary point k = (0.5, 0.5, −0.5) to Γ. The least direct gap lies at the zone-boundary point k = (0.5, 0.5, −0.5). Here k is in the reciprocal axes of the conventional cell."]}, "run_times": {"relaxation_and_ground_state": ["r²SCAN single point, 3 runs (10 atoms): from 7 s (48 k-points) to 19 s (4×4×4 k-mesh, spin-polarised) on 4 vCPUs, summing to 42 s.", "r²SCAN relaxation (10 atoms, 4×4×4 k-mesh, 5 steps): 13 s on 4 vCPUs (AMD EPYC).", "r²SCAN single point with band energies, 2 runs (10 atoms, 4×4×4 k-mesh): 14 s (bands at 62 k-points) and 20 s (bands at 143 k-points) on 4 vCPUs (AMD EPYC).", "r²SCAN+SOC single point with band energies, 2 runs (10 atoms, 48 k-points): 10 s (bands at 11 k-points) and 15 s (with a search for the band edges over many further k-points) on 16 vCPUs (AMD EPYC).", "Together these used 13 vCPU-minutes."]}}